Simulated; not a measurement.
{"formula": "Sc6Ni2Te", "space_group": "Immm", "property": "magnetic ground state among collinear orders", "method": {"name": "r²SCAN", "program": "dft", "known_error": "On metals with no moment on V to Ni or in an f shell in our tests, it told rightly whether a magnet has a net moment or is an antiferromagnet in 4 of 7, gave moments to 7 of 18 that have no magnetic order, and made weak magnets' moments several times too large. Its competing phases and elements may have used any of our builds. Put on one zero, their energies agreed within 0.13 meV per atom in nine of ten, but about one magnetic run in fifty ended in another state."}, "notes": ["The moments are spins alone, and a site's is that within a sphere whose radius is about 0.4 of its atom's shortest bond.", "A label such as Sc2 counts that element's sites, in the structure's order.", "The values with spin–orbit coupling rest on a further run, with no atom moved and the spins started along c. All the others leave it out."], "caution": "Some of these results are doubtful; see the notes after them.", "structure": {"cell": {"a": 8.686, "b": 9.092, "c": 9.503}, "sites": [["Sc", "8l", 0, 0.2834, 0.2229], ["Sc", "8m", 0.1939, 0, 0.1743], ["Sc", "8n", 0.3003, 0.3193, 0], ["Ni", "4g", 0, 0.1411, 0], ["Ni", "4i", 0, 0, 0.3696], ["Te", "2b", 0, 0.5, 0.5], ["Te", "2d", 0.5, 0, 0.5]], "relaxed_in": "r²SCAN", "starting_structure": "a calculated one from the Alexandria database"}, "values": {"magnetic_order": "ferromagnetic", "kind_of_order_is_decided_in_this_method": false, "net_moment_μB_per_formula_unit": 0.5, "magnetisation_T": 0.031, "site_moments_μB": {"Sc2": 0.04, "Sc3": 0.08, "Ni2": -0.04}, "spin_polarisation_at_fermi_level_percent": -8, "with_spin_orbit": {"net_spin_moment_μB_per_formula_unit": 0.5}, "without_it_on_the_same_k_points": {"net_spin_moment_μB_per_formula_unit": 0.5}, "list_of_orders": [{"order": "parallel spins", "energy_meV_per_magnetic_atom": 0}, {"order": "no moments", "energy_meV_per_magnetic_atom": 3.3}]}, "ground_state": {"method": "r²SCAN", "program": "dft", "energy_above_hull_meV_per_atom": 87}, "notes_on_the_results": {"notes": ["By their coarse meshes of k-points, the list's energies can be several meV off.", "The polarisation is averaged over about 0.1 eV, and is negative since it favours the minority spin.", "The magnetic order is undecided, since the lowest states are too close to rank with confidence. One of them has no moments, and the values are for another. The pairs that Te bridges at over 140° are Sc–Te–Sc at 6.16 Å (180°) and 6.76 Å (180°), all parallel. DFT often gives a metal weak moments that the real one lacks, so this one's may not be real.", "This is the lowest state found from eight collinear starts. The list's distances and energies, per magnetic atom, are from rougher runs with fewer k-points, on the structure relaxed from parallel spins. With the full k-points, and relaxed only where that promised a gain, the best other state lies 3.1 meV per magnetic atom higher. The atoms that count as magnetic here are 1/3 of the Sc and half of the Ni."]}}